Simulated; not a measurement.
{"formula": "CdIn2Cl2F2", "space_group": "C2/m", "property": "band gap", "method": {"name": "HSE06, without phonons or spin–orbit coupling, but for the values that name the coupling", "program": "dft", "known_error": "In our tests on 31 oxides and halides of Zn, Cd, Ga, In, Ge, Sn or Sb, HSE06's gap was nearly always narrower than the measured one, by 0.55 eV on average."}, "notes": ["HSE06's band edges were sought on its k-mesh, at points where the ground state's bands lie at or near their edges, and where its own levels pointed to a narrower gap. So a place that symmetry doesn't fix is usually taken from those bands, and is only rough.", "Coordinates of k are in the reciprocal axes of the conventional cell."], "values": {"band_gap_eV": 3.03, "gap_type": "indirect", "valence_top_at": "near k = (1, 0.33, 0)", "conduction_bottom_at": "near k = (0.77, 0, 0.18)", "least_direct_gap_eV": 3.33, "least_direct_gap_at": "near k = (0.99, 0.45, −0.46)", "band_gap_with_spin_orbit_eV": 3.01}, "structure": {"cell": {"a": 12.796, "b": 3.742, "c": 7.025, "beta": 108.64}, "sites": [["Cd", "2a", 0, 0, 0], ["In", "4i", 0.2139, 0, 0.73], ["Cl", "4i", 0.4809, 0, 0.7366], ["F", "4i", 0.1856, 0, 0.0556]], "relaxed_in": "r²SCAN+rVV10", "starting_structure": "a calculated one from the Alexandria database"}, "ground_state": {"method": "r²SCAN+rVV10", "program": "dft", "energy_above_hull_meV_per_atom": 31, "band_gap_eV": 2.56, "magnetic_order": "none"}, "notes_on_the_results": {"notes": ["The gap with spin–orbit coupling is HSE06's, less the 0.02 eV that the coupling takes from the gap in r²SCAN on this structure."]}, "run_times": {"this_property": ["HSE06 single point with band energies (7 atoms, 72 k-points, bands at 6 k-points): 24 s on 16 vCPUs (Intel Xeon).", "r²SCAN single point, 2 runs (7 atoms): 8 s (72 k-points) and 12 s (240 k-points) on 4 vCPUs (Intel Xeon).", "r²SCAN single point with band energies, 3 runs (7 atoms, 72 k-points): from 13 s (bands at 59 k-points) to 14 s (bands at 139 k-points) on 4 vCPUs (Intel Xeon), summing to 40 s.", "r²SCAN+SOC single point with band energies (7 atoms, 72 k-points, with a search for the band edges over many further k-points): 9 s on 16 vCPUs (Intel Xeon).", "Together these used 13 vCPU-minutes.", "Of these, the runs added for a study of the band edges with spin–orbit coupling (methods run: r²SCAN, r²SCAN+SOC) used 6.4 vCPU-minutes.", "A calculation may also rest on runs that weren't added for it."]}}